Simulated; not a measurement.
{"formula": "Ba8Zr3Sb4O24", "space_group": "I4/mmm", "property": "lattice thermal conductivity", "of": {"temperature_K": 300}, "method": {"name": "the phonons' Boltzmann equation with three-phonon, four-phonon and isotope scattering, and wave-like tunnelling between branches, on forces from r²SCAN", "program": "The DFT code, phono3py 4.13 and FourPhonon 1.3, with our own scripts for the force constants", "known_error": "In our test of r²SCAN near 300 K on 44 crystals that are bonded in three dimensions, it lay typically 13% above single crystals' measured values and 50% above polycrystals', and one in ten was off by a factor of 2."}, "notes": ["The crystal is taken as perfectly ordered, and any mixing of its elements on one kind of site, as in a solid solution, would usually lower the conductivity, and greatly if their masses differ widely.", "The conductivity is a mean over directions, for the perfect lattice as it is at 0 K, whether or not that survives to this temperature.", "The force constants were fitted to the forces in 38 randomly displaced supercells, with Born charges found by perturbation theory with r²SCAN.", "The strongest bonds set the cubic forces' share, which says little of a loosely held atom.", "The carriers' medians are weighted by the heat that each mode carries, and that of the free path needn't be the product of the other two. These medians follow whichever modes still carry the heat, so more scattering can raise them.", "Branches are counted from the lowest at each wavevector.", "The phonons' mesh has 150 wavevectors, and a listed mode's share of the heat is that of all its equivalent wavevectors together. The modes nearest Γ also stand for the longer waves that the mesh misses, so their shares, and those of the lowest frequencies, depend on the mesh.", "Tunnelling between branches is in the conductivity, and is left out of the shares of the heat and of the medians.", "An element's sites are numbered in the order in which the structure lists them.", "Wavevectors q are in the reciprocal axes of the conventional cell.", "The values leave out spin–orbit coupling.", "The remaining notes are on the crystal's structure and ground state.", "The gap in r²SCAN is typically 20 to 30% too narrow, by our tests."], "structure": {"cell": {"a": 8.278, "c": 16.678}, "sites": [["Ba", "16m", 0.2332, 0.2332, 0.3819], ["Zr", "2a", 0, 0, 0], ["Zr", "4d", 0, 0.5, 0.25], ["Sb", "4c", 0, 0.5, 0], ["Sb", "4e", 0, 0, 0.2426], ["O", "4e", 0, 0, 0.1251], ["O", "4e", 0, 0, 0.3576], ["O", "8g", 0, 0.5, 0.1237], ["O", "8i", 0.2528, 0, 0], ["O", "8j", 0.2295, 0.5, 0], ["O", "16n", 0, 0.2458, 0.2438]], "relaxed_in": "r²SCAN", "starting_structure": "a calculated one from the Materials Project"}, "values": {"conductivity_W_per_m_K": 4.0, "conductivity_by_axis_W_per_m_K": {"a": 4.2, "b": 4.2, "c": 3.6}, "isotopically_pure_conductivity_W_per_m_K": 4.0, "conductivity_in_100_nm_grains_W_per_m_K": 2.8, "conductivity_by_axis_within_one_100_nm_grain_W_per_m_K": {"a": 3.0, "b": 3.0, "c": 2.3}, "frequency_below_which_heat_is_carried_in_100_nm_grains_cm-1": {"50%": 66, "90%": 235}, "percent_of_heat_by_the_lowest_three_branches_in_100_nm_grains": 52, "lattice_thermal_diffusivity_mm2_per_s": 1.7, "isochoric_heat_capacity_MJ_per_m3_K": 2.3, "heat_carriers": {"median_free_path_nm": 53, "median_speed_km_per_s": 3.1, "median_lifetime_ps": 15, "percent_of_heat_capacity_that_carries_half_the_heat": 0.38}, "frequency_below_which_heat_is_carried_cm-1": {"50%": 52, "90%": 190}, "percent_of_heat_by_frequency_cm-1": {"0 to 50": 47, "50 to 100": 26, "100 to 150": 12, "150 to 200": 7, "200 to 250": 3, "250 to 300": 2, "over 300": 4}, "percent_of_heat_by_branch": {"1": 21, "2": 23, "3": 24, "4": 0, "5": 0, "6": 0, "7 to 117": 31}, "modes_that_carry_the_most_heat": [{"branch": 3, "at": "q = (1/5, 0, 0)", "equivalent_wavevectors": 4, "frequency_cm-1": 49, "speed_km_per_s": 5.5, "lifetime_ps": 25, "percent_of_heat": 8.5}, {"branch": 3, "at": "q = (1/5, 0, 1/3)", "equivalent_wavevectors": 8, "frequency_cm-1": 61, "speed_km_per_s": 5.0, "lifetime_ps": 15, "percent_of_heat": 6.7}, {"branch": 3, "at": "q = (0, 0, 1/3)", "equivalent_wavevectors": 2, "frequency_cm-1": 40, "speed_km_per_s": 5.8, "lifetime_ps": 42, "percent_of_heat": 6.1}, {"branch": 1, "at": "q = (1/5, 0, 0)", "equivalent_wavevectors": 4, "frequency_cm-1": 28, "speed_km_per_s": 3.3, "lifetime_ps": 42, "percent_of_heat": 5.3}, {"branch": 2, "at": "q = (1/5, 0, 0)", "equivalent_wavevectors": 4, "frequency_cm-1": 28, "speed_km_per_s": 3.3, "lifetime_ps": 42, "percent_of_heat": 5.2}, {"branch": 2, "at": "q = (1/5, 0, 1/3)", "equivalent_wavevectors": 8, "frequency_cm-1": 36, "speed_km_per_s": 3.1, "lifetime_ps": 25, "percent_of_heat": 4.3}, {"branch": 1, "at": "q = (1/5, 0, 1/3)", "equivalent_wavevectors": 8, "frequency_cm-1": 36, "speed_km_per_s": 3.1, "lifetime_ps": 22, "percent_of_heat": 4.0}, {"branch": 1, "at": "q = (0, 0, 1/3)", "equivalent_wavevectors": 2, "frequency_cm-1": 23, "speed_km_per_s": 3.4, "lifetime_ps": 50, "percent_of_heat": 2.5}], "heat_capacity_weighted_anharmonic_linewidth_percent_of_frequency": 1.9, "cubic_forces_at_classical_thermal_displacements_percent_of_harmonic": 15, "four_phonon_percent_of_heat_carrying_phonons_scattering": 6, "tunnelling_percent_of_conductivity": 15}, "ground_state": {"method": "r²SCAN", "program": "dft", "energy_above_hull_meV_per_atom": 0, "magnetic_order": "none"}, "notes_on_the_results": {"notes": ["The conductivity would be 6% higher without four-phonon scattering, and unchanged in the relaxation-time approximation.", "Our own correction for the longest sound waves, which phono3py's mesh samples poorly, gives 17% of the conductivity.", "The grains' walls are taken to scatter every phonon. The conductivity in grains includes 0.60 W/(m K) of tunnelling, which was calculated again with the walls' scattering added to the modes' widths. The values by axis within one grain include tunnelling.", "Tunnelling isn't calculated again for the mean values without four-phonon scattering and with one isotope of each element, but is held at 0.60 W/(m K).", "By the fitted force constants, the lowest optical mode at Γ is 71 cm⁻¹, with 100% of its kinetic energy on Ba; and the lowest mode of the waves that double the cell, at the zone-boundary point q = (0, 0, 1), is 59 cm⁻¹, moving the atoms mostly perpendicular to c, with 68% of its kinetic energy on Ba and 14% on Sb (14% on Sb2). A mode can be low because its atoms are heavy, so these shares needn't show which atom is held most loosely.", "A separate calculation of its harmonic spectrum, by frozen waves, found no imaginary mode at its own wavevectors."]}, "run_times": {"this_property": ["Drawing of randomly displaced supercells: 2 s on 4 vCPUs (AMD EPYC).", "r²SCAN single point, 42 runs: from 11 s (156 atoms, 1 k-point) to 71 s (195 atoms, 4 k-points) on 16 vCPUs (AMD EPYC), summing to 19 min.", "r²SCAN DFPT permittivity and Born charges with their ground state (39 atoms, 16 k-points, further k-points of its own for the field's response): 24 s on 16 vCPUs (AMD EPYC).", "phono3py and FourPhonon, phonon Boltzmann transport with three-phonon scattering and randomly sampled four-phonon processes, after a fit of force constants to given forces (39 atoms, 150 three-phonon q-points): 5.7 min on 16 vCPUs (AMD EPYC).", "Together these used 6.8 vCPU-hours."]}}